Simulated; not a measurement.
{"formula": "C18H13NO2", "space_group": "P-1", "property": "effective masses", "method": {"name": "r²SCAN+rVV10 without spin–orbit coupling or phonons, as the bare bands' conductivity masses, averaged over each edge's carriers at 300 K", "program": "The DFT code and BoltzTraP2 26.3.1"}, "notes": ["A carrier's mass is the harmonic mean over directions.", "The distance to the next band is the least at one k-point, among the states within 0.1 eV of the edge.", "A density-of-states mass gives the effective density of states at 300 K, and can lie under the conductivity mass where a band isn't parabolic.", "Values are capped at 50 mₑ. A heavier mass is only rough, and the interpolation's noise can make it far too light.", "Coordinates of k are in the reciprocal axes of the conventional cell."], "caution": "The crystal's structure or ground state is in some doubt; see the notes after the results.", "values": {"electron_mass_mₑ": 25, "electron_masses_by_direction_mₑ": {"at 10° from [110]": 14, "at 6° from [1−10]": 24, "at 2° from the normal to the ab plane": "over 50"}, "electron_density_of_states_mass_mₑ": 9.6, "effective_density_of_conduction_states_at_300_K_per_cm3": 7.4e+20, "conduction_bottom_at": "zone-boundary point k = (0.5, 0.5, 0)", "distance_to_the_next_conduction_band_eV": 0.33, "hole_mass_mₑ": 6.1, "hole_masses_by_direction_mₑ": {"at 13° from a": 4.2, "at 15° from the normal to the ac plane": 5.0, "at 9° from c": 18}, "hole_density_of_states_mass_mₑ": 4.5, "effective_density_of_valence_states_at_300_K_per_cm3": 2.4e+20, "valence_top_at": "zone-boundary point k = (0.5, 0.5, 0.5)", "distance_to_the_next_valence_band_eV": 0.3}, "structure": {"cell": {"a": 7.051, "b": 9.127, "c": 10.404, "alpha": 80.62, "beta": 83.78, "gamma": 73.32}, "sites": [["C", "2i", -0.0124, 0.0948, 0.3335], ["C", "2i", 0.0913, 0.6771, 0.5613], ["C", "2i", 0.0999, 0.2794, 0.481], ["C", "2i", 0.1475, 0.7683, 0.6371], ["C", "2i", 0.1431, 0.6915, 0.1947], ["C", "2i", 0.1719, 0.8171, 0.1037], ["C", "2i", 0.1749, 0.5474, 0.1576], ["C", "2i", 0.179, 0.0507, 0.3758], ["C", "2i", 0.2318, 0.8031, 0.9742], ["C", "2i", 0.2355, 0.1443, 0.4488], ["C", "2i", 0.238, 0.5282, 0.0271], ["C", "2i", 0.2678, 0.6573, 0.9366], ["C", "2i", 0.2871, 0.4025, 0.9553], ["C", "2i", 0.2937, 0.2357, 0.9735], ["C", "2i", 0.3478, 0.7123, 0.6935], ["C", "2i", 0.3442, 0.4572, 0.8284], ["C", "2i", 0.3658, 0.1951, 0.8365], ["C", "2i", 0.3999, 0.3395, 0.7453], ["H", "2i", 0.0608, 0.9794, 0.7197], ["H", "2i", 0.0982, 0.7091, 0.2952], ["H", "2i", 0.1447, 0.3495, 0.54], ["H", "2i", 0.1475, 0.9286, 0.1358], ["H", "2i", 0.1531, 0.4505, 0.2275], ["H", "2i", 0.1484, 0.2146, 0.0009], ["H", "2i", 0.1997, 0.5736, 0.5349], ["H", "2i", 0.2554, 0.9007, 0.9067], ["H", "2i", 0.2832, 0.943, 0.3545], ["H", "2i", 0.3832, 0.1117, 0.484], ["H", "2i", 0.399, 0.808, 0.7134], ["H", "2i", 0.3958, 0.1624, 0.0454], ["H", "2i", 0.4583, 0.6461, 0.6277], ["O", "2i", 0.3939, 0.0717, 0.7994], ["O", "2i", 0.4601, 0.3389, 0.6307], ["N", "2i", 0.3361, 0.6105, 0.8169]], "relaxed_in": "r²SCAN+rVV10", "starting_structure": "a measured one from the Crystallography Open Database"}, "ground_state": {"method": "r²SCAN+rVV10", "program": "dft", "energy_above_hull_meV_per_atom": 215, "magnetic_order": "none"}, "notes_on_the_results": {"notes": ["Electrons, whose edge lies at the zone-boundary point k = (0.5, 0.5, 0): 14.2 mₑ at 10° from [110], 24.0 at 6° from [1−10] and 97 at 2° from the normal to the ab plane, with a harmonic mean of 24.5. Their density-of-states mass, with all bands and valleys, is 9.59 mₑ. At the edge's own wavevector, the next band lies 0.40 eV higher. Among the states within 0.1 eV of the edge, that vertical distance falls to about 0.33 eV.", "The remaining notes are on the crystal's structure and ground state.", "In our tests on crystals of molecules, so narrow a gap in r²SCAN+rVV10 was typically 25 to 40% narrower than HSE06's, which may itself be too narrow."], "on_the_method": {"known_error": "We have no test on crystals of molecules or on bands as narrow as its electrons' and holes', whose masses depend strongly on the functional, and whose real carriers often hop as small polarons."}}, "run_times": {"this_property": ["r²SCAN+rVV10 single point with band energies, 4 runs (68 atoms, 18 k-points): from 16 s (bands at 50 k-points) to 63 s (bands at 320 k-points) on 16 vCPUs, summing to 2.9 min.", "BoltzTraP2, band interpolation and Boltzmann transport (68 atoms, 6 bands, 272 irreducible k-points): 2 s on 4 vCPUs (AMD EPYC).", "Together these used 46 vCPU-minutes."]}}